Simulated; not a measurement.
{"formula": "BaYbSi4N7", "space_group": "P6_3mc", "property": "refractive index and optical absorption", "method": {"name": "r²SCAN by independent particles, moved to HSE06's gap, without excitons, local fields, phonons or spin–orbit coupling", "program": "dft", "known_error": "We have no test on compounds of ytterbium, and in our tests on 54 other crystals with direct gaps over 1.2 eV, it missed the refractive index measured below the gap by 3% on average."}, "notes": ["Spin–orbit coupling, which is left out, splits a partly filled f shell, and may change the gap and this spectrum markedly.", "The onsets share the error of HSE06's gap. We have no test on such magnets, and in our tests on 44 magnetic insulators of 3d metals HSE06 missed the measured gap by 0.7 eV on average.", "The remaining notes are on the crystal's structure and ground state.", "r²SCAN binds trivalent Yb too weakly, by about 0.6 eV for each Yb atom beyond its usual error, and divalent YbCl₂ by 0.4, in our tests against measurement. It also puts Yb's filled 4f levels too high, which narrows the gap of a compound of divalent Yb or closes it.", "Beside the open 4f shell of trivalent Ce, Eu or Yb, the gap in r²SCAN usually opens at the 4f levels, and was 4 to 8 times too narrow in our tests on five oxides.", "r²SCAN can choose the wrong magnetic order, or give one to a crystal that really has none."], "caution": "Some of these results are doubtful; see the notes after them.", "structure": {"cell": {"a": 6.024, "c": 9.819}, "sites": [["Ba", "2b", "1/3", "2/3", 0], ["Yb", "2b", "1/3", "2/3", 0.3736], ["Si", "2a", 0, 0, 0.4508], ["Si", "6c", 0.1741, 0.8259, 0.6837], ["N", "2a", 0, 0, 0.2596], ["N", "6c", 0.1536, 0.8464, 0.5104], ["N", "6c", 0.4885, 0.5115, 0.7372]], "relaxed_in": "r²SCAN", "starting_structure": "a calculated one from the Materials Project"}, "values": {"refractive_index_at_long_wavelengths": 2.02, "electronic_permittivity": 4.09, "refractive_index_at_589_nm": 2.05, "refractive_index_at_589_nm_by_polarisation": {"across c": 2.06, "along c": 2.05}, "birefringence_at_long_wavelengths": 0.013, "birefringence_at_589_nm": 0.016, "abbe_number": 41, "onset_of_direct_absorption_at_1_per_μm_eV": 3.65, "onset_above_band_gap_eV": 0.06, "onset_of_direct_absorption_at_10_per_μm_eV": 4.15, "direct_absorption_at_589_nm_per_μm": 0, "efficiency_of_an_ideal_solar_cell_0.5_μm_thick_by_direct_absorption_percent": 0.8}, "ground_state": {"method": "r²SCAN", "program": "dft", "energy_above_hull_meV_per_atom": 0, "magnetic_order": "ferromagnetic", "kind_of_order_is_decided_in_this_method": false}, "notes_on_the_results": {"notes": ["The shift to HSE06's gap, of 3.17 eV, is probably set by d or f levels. It would then be false for the other transitions, and this spectrum far from the real one.", "Every transition is moved up by 3.17 eV, which makes the least direct gap 3.59 eV, as in HSE06. That is also its band gap.", "The transition across r²SCAN's least direct gap, at M, is forbidden or nearly so: its Kane energy 2|p|²/m is under 0.01 eV. No transition at that point up to 3.0 eV higher has a mean Kane energy of 1 eV.", "Some polarisation reaches 1 per μm at 3.60 eV, and at 3.72 eV all of them do, a spread of 0.12 eV. By axis, it is first reached at 3.63 eV across c and 3.67 eV along c.", "Up to 11 eV, the mean ε₂, smoothed, has peaks of 0.80 at 4.2 eV, 0.58 at 5.0 eV and 0.28 at 6.2 eV.", "The shift exceeds the gap that it corrects, so the strength of the absorption near the edge is uncertain. Where that absorption is strong, the index is uncertain too, even at long wavelengths. In a magnet one shift for all transitions is crude, and those within an ion's own shell, which colour many such crystals, are missing. Its magnetic order, with its orbitals, has less symmetry than the given structure, and so adds to any difference between polarisations. Domains, or warmth, would average that part out. r²SCAN misplaces the f levels of Yb, so the transitions from or to them are unreliable.", "The order of its spins splits polarisations that the given structure makes alike, so the spread of the onsets is unsure, and the birefringence may owe something to that order."]}, "run_times": {"this_property": ["HSE06 single point with band energies (26 atoms, 24 k-points, bands at 3 k-points, spin-polarised): 12 min on 16 vCPUs (AMD EPYC).", "r²SCAN single point with independent-particle optics, 2 runs (26 atoms, 120 k-points, spin-polarised): 87 s (1 k-point for the optics, 50 empty bands) and 13 min (91 empty bands) on 16 vCPUs (AMD EPYC).", "Together these used 7.0 vCPU-hours."]}}